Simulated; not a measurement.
{"film": "amorphous In–Sn–Zn oxide (In:Sn:Zn = 1:1:1)", "defect": "an oxygen vacancy", "series": "Oxygen vacancies in amorphous In–Sn–Zn oxide (In:Sn:Zn = 1:1:1), from site to site", "method": "Plane-wave PAW DFT in our DFT code, at the one k-point (¼, ¼, ¼) and at the film's own fixed lattice. r²SCAN found the structures, with the middle of a smooth cutoff at 330 eV in the searches and then at 540 eV. HSE06, DD-PBE0 and HISS are single points at those structures, at 510 eV. DD-PBE0 has 1/ε∞ = 0.256 of exact exchange, by the film's calculated ε∞, and HISS is a double range-separated hybrid. An even number of electrons was relaxed without spin, and then tested for a lower magnetic state in r²SCAN, but in the hybrids only at saddles with a narrow gap. \"HSE06, relaxed\" is no single point, but has each structure converged again in HSE06. At each charge DFT relaxed starting structures about the site, and for a full shell that stayed there a learned potential proposed more. The lowest form at the site was taken, which needn't be the lowest in the cell. Where hops were searched, it then settled, step by step, into any lower minimum that it reaches with its electrons kept, either over less than 0.2 eV or, if that minimum is no hop away, by a way no higher than its lowest hop. Values are for the settled form unless they say otherwise. A vacancy lies at that O site of the perfect film which is left over when all O are matched to those by the least movement, so it can move while trapped electrons stay on some of the same metals. An ionised one often settles at another site, and its main level then includes that move. Annealing, which wasn't done, would let an ionised one find lower sites and the glass close up further about it, and so raise its levels. Where no other start held two electrons, some moved metals or an O by 1 to 3 Å to make room for them, and how fast such a form arises is unknown. A formation energy has the Fermi level at the conduction edge, counts O from ½O₂ and H from ½H₂ at rest, and has Kumagai and Oba's correction for a charge's images. A level (q/q′) is the Fermi level at which those charges tie. Levels are counted from the same method's conduction edge in the perfect cell, with its atoms at rest, so a negative one is in the gap and a positive one in the band. That edge is at Γ, from a 2×2×2 mesh. Electrons that spread over more than a quarter of the atoms are the band's, and give no value. Atoms' shares and charges, lengths and harmonic wavenumbers are r²SCAN's. A free energy adds the ideal gas and three modes for each atom that comes or goes, and no other change in the film's vibrations or edges. To see whether the glass itself had relaxed, each full shell's form was undone, with any missing O put back in the best of up to 25 holes. A form one hop away wasn't, and may include such a gain. It's the end of one of the lowest few hops, and others may end lower. A metal counts as bonded to O and to H within 2.65 and 2.45 Å for In, 2.6 and 2.35 Å for Sn and 2.5 and 2.25 Å for Zn. A bond to O is broken or made if it passes that by 0.15 Å on both sides. Coordinates are in Å from the O, the vacant site, the H or the middle of two H.", "film's_making": "The film is modelled by 6 cubic and periodic cells of 150 atoms, with no surface and no hydrogen of their own. They're fully oxidised (In at +3, Sn at +4, Zn at +2), so no cation dopes them, and they have no carriers. A learned potential cooled each from a melt, at 30 K/ps from 1,900 to 700 K, at no pressure. Its cations began mixed at random, and cells so small can't show whether they would separate. 1 more of this film's cells was dropped for beginning to crystallise. r²SCAN relaxed the cells to zero pressure, though a cube keeps a shear stress, mostly of 1 to 2 GPa, and aged them: it put a vacancy (neutral, and +2) or a proton at each O, or a hydride beside each metal atom, relaxed, undid that and relaxed again, and kept forms that were over 0.04 eV lower with no O–O or metal–metal bond. A wider search can still find lower ones. A sputtered or ALD film isn't made so, and its structure may differ.", "known_errors": "A random sample of defects was repeated, across some tens of amorphous oxides of In or Sn with various other cations. At the same structures, 34 r²SCAN levels differed in VASP by 0.03 eV, and 70 formation energies by 0.05 (root mean squares; 2 and 4% of the gap). From each method's conduction edge, 136 levels lay on average 0.53 eV higher in r²SCAN than in the RPA with G₀W₀'s edge, and 0.38 higher in HSE06 (20 and 14% of G₀W₀'s gap). DD-PBE0's and HISS's differed from the RPA's by 2 and 4% of it (root mean squares), though their gaps are 19 and 23% wider. None of those was a one-electron level, or that of a hydroxyl's own search. The following tests are of the same methods in amorphous In–Ga–Zn oxides, and not in this film. At 34 sites r²SCAN's search was repeated with twice the effort and another seed. Of their 60 forms, 49 kept their energy within 0.05 eV. Seven came out lower, by up to 0.4 eV (about 30% of r²SCAN's gap), and four higher, by up to 0.75. Forms in five compositions were relaxed again in cells eight times as large, in r²SCAN at the lower cutoff and with no new search. Some bare vacancies then gave their electrons to the band, and fell by 0.4 to 1.5 eV (30% of r²SCAN's gap or more), so the small cell can hold forms that a film wouldn't. They were all three neutral ones whose filled level lay within 0.3 eV of the conduction edge, three of 13 from there to 0.7, and seven of nine at +1 within 0.6, but none of 13 deeper forms. With electrons kept at the defect, 39 levels moved by 0.05 eV (root mean square; 4% of that gap), and 81 formation energies by 0.06, but 20 others, in which more than five atoms move over 0.5 Å, by 0.18 (15%). Where the ionised vacancy barely stays at its site, how far it settles depends on the search. ", "lab_check": "Nothing that this method gives for defects in this film has been checked against measurements. Against six measured amorphous oxides with Sn or Mg, HSE06's gaps were on average 31% too narrow, and HISS's and DD-PBE0's 12 and 15% off (root mean squares). What follows is of the same method in oxides of In, Ga and Zn alone. We found no measured thermodynamic level or formation energy of this defect in an amorphous film, so those and their trends with composition are unchecked. In crystalline ZnO, each method makes the vacancy deep, with no stable +1 charge, as is observed. Its filled level's depth there was 32% (1.0 eV) less than its absorption peak's energy in HSE06, which misses our bar of 0.8 eV, and 9 to 11% less in DD-PBE0 and HISS. With no bar set, 53 neutral vacancies' filled levels in amorphous InGaZnO₄ were compared with the mean optical depths of states in two sorts of transistor, which were put down to vacancies only by comparison with DFT. On average HSE06's were 17 and 31% too shallow, DD-PBE0's 36 and 13% too deep, and HISS's within 15%. HSE06's gap of amorphous InGaZnO₄ is 21% under measured ones, and DD-PBE0's and HISS's are 8 to 9% over.", "cell": {"atoms": "In20 Sn20 Zn20 O90", "side_Å": 12.37, "film's_density_g/cm³": 6.49}, "site": "cell 1, site 133 (In2SnZn), an O that was chosen at random, apart from its cell's others", "that_O_in_the_perfect_film": {"its_metals_(and_how_many_O_each_has)": "Zn at 1.99 Å (4 O), Sn at 2.10 Å (6 O), In at 2.30 Å (6 O), In at 2.33 Å (5 O)", "Bader_charge_e": -1.3, "electron's_potential_energy_over_the_mean_at_O_eV": -0.14, "atoms_within_3.5_Å_xyz": "O 0.00 0.00 0.00; Zn 1.63 0.36 -1.08; Sn -2.06 0.06 -0.41; In -0.22 0.90 2.11; In 0.76 -2.07 0.76; O -0.13 -1.29 2.46; O -2.29 0.43 1.65; O 2.56 -1.32 0.03; O -2.27 -1.91 0.16; O -1.93 0.04 -2.40; O -2.09 2.21 -0.78; O -0.05 2.86 1.43; O 2.01 1.14 2.23; O 3.12 1.27 -0.17"}, "cell's_gap_eV": {"r²SCAN": 0.94, "HSE06": 1.99, "DD-PBE0": 2.75, "HISS": 2.98, "HSE06, relaxed": 2.05}, "calculated_static_permittivity_in_the_correction": 15.0, "charges": [{"charge": "+2", "starting_structures": "30, of which 3 went to another place or bonding", "film's_change": {"furthest_move": "Zn by 1.11 Å", "move_over_0.5_Å": "2 Zn, 4 O, 2 In and 1 Sn", "bonds_broken": "2 In–O, 4 Sn–O and 1 Zn–O", "bonds_made": "3 In–O, 2 Sn–O and 3 Zn–O"}, "atoms_within_3.5_Å_xyz": "O -1.41 -1.51 0.09; Sn -2.14 0.31 -0.40; In 0.65 -2.16 0.78; O 2.36 -1.26 0.00; O -0.12 -1.11 2.43; Zn 2.32 0.29 -1.40; O -1.63 0.16 -2.31; O -2.34 0.52 1.63; In -0.69 1.25 2.75; O 1.88 1.17 2.33; O -0.20 2.85 1.55; O -2.16 2.34 -0.80; O 1.47 0.28 -3.09; O 3.18 1.31 -0.04", "formation_energy_eV": {"r²SCAN": 3.22, "HSE06": 3.27, "DD-PBE0": 3.94, "HISS": 4.31, "HSE06, relaxed": 3.31}, "of_which_the_images'_correction_in_r²SCAN_eV": 0.39, "a_lower_form_one_hop_away": {"hop": "the vacancy moves", "barrier_in_r²SCAN_eV": 1.29, "formation_energy_eV": {"r²SCAN": 2.84, "HSE06": 3.04, "DD-PBE0": 3.72, "HISS": 4.27, "HSE06, relaxed": 3.13}}}, {"charge": "+1", "starting_structures": "3, of which 2 gave electrons to the conduction band", "trapped_electrons": {"of_the_highest_filled_level": "Sn with 5 O has 31% (and gains 0.54 e)"}, "film's_change": {"furthest_move": "O by 0.86 Å", "move_over_0.5_Å": "3 O, 2 Zn and 2 In", "bonds_broken": "2 In–O and 1 Zn–O", "bonds_made": "3 In–O and 3 Zn–O"}, "trapped_electrons'_Kohn–Sham_level_eV": {"r²SCAN": -0.27, "HSE06": -0.72, "DD-PBE0": -1.41, "HISS": -1.26, "HSE06, relaxed": -0.84}, "formation_energy_eV": {"r²SCAN": 3.69, "HSE06": 3.7, "DD-PBE0": 4.05, "HISS": 4.49, "HSE06, relaxed": 3.74}, "of_which_the_images'_correction_in_r²SCAN_eV": 0.09}, {"charge": "0", "starting_structures": "35, of which 4 gave electrons to the conduction band", "trapped_electrons": {"of_the_highest_filled_level": "Sn with 5 O has 34% (and gains 1.02 e)"}, "film's_change": {"furthest_move": "O by 0.90 Å", "move_over_0.5_Å": "3 O, 2 In and 2 Zn", "bonds_broken": "2 In–O and 1 Zn–O", "bonds_made": "3 In–O and 3 Zn–O"}, "atoms_within_3.5_Å_xyz": "Sn -1.89 0.10 -0.45; In 0.77 -2.18 0.88; O -0.20 -1.19 2.38; Zn 2.35 0.20 -1.30; O 2.45 -1.29 0.09; O -2.41 0.40 1.69; In -0.75 1.17 2.68; O -2.39 -2.00 0.15; O 1.90 1.12 2.31; O -0.18 2.80 1.55; O -2.11 2.33 -0.87; O 1.67 0.27 -3.04; O 3.23 1.30 -0.01", "trapped_electrons'_Kohn–Sham_level_eV": {"r²SCAN": -0.31, "HSE06": -0.8, "DD-PBE0": -1.48, "HISS": -1.26, "HSE06, relaxed": -0.95}, "formation_energy_eV": {"r²SCAN": 3.8, "HSE06": 3.59, "DD-PBE0": 3.61, "HISS": 3.99, "HSE06, relaxed": 3.59}}], "level_(+2/0)_from_the_conduction_edge_eV": {"r²SCAN": 0.29, "HSE06": 0.16, "DD-PBE0": -0.17, "HISS": -0.16, "HSE06, relaxed": 0.14}, "that_level_with_the_lower_forms_one_hop_away_eV": {"r²SCAN": 0.48, "HSE06": 0.27, "DD-PBE0": -0.06, "HISS": -0.14, "HSE06, relaxed": 0.23}, "stable_charge_at_the_conduction_edge,_before_any_hop": {"r²SCAN": "+2", "HSE06": "+2", "DD-PBE0": "0", "HISS": "0", "HSE06, relaxed": "+2"}, "those_methods_agree_on_it": false, "levels_with_every_charge_at_the_chosen_site_eV": {"(+2/+1)": {"r²SCAN": 0.48, "HSE06": 0.43, "DD-PBE0": 0.12, "HISS": 0.18, "HSE06, relaxed": 0.43}, "(+1/0)": {"r²SCAN": 0.1, "HSE06": -0.11, "DD-PBE0": -0.45, "HISS": -0.5, "HSE06, relaxed": -0.16}}, "correlation_energy_U_there,_the_second_electron's_level_less_the_first's_eV": {"r²SCAN": -0.38, "HSE06": -0.55, "DD-PBE0": -0.56, "HISS": -0.68, "HSE06, relaxed": -0.59}, "notes": ["At charge +2, the film doesn't go back once the defect is undone, but in r²SCAN stays 0.09 eV over where it began.", "At charge +1, in r²SCAN, the highest filled level lies over the conduction edge or within 0.6 eV of it, so in a larger cell the band may take its electrons."], "note_on_the_runs": "A run of rough relaxations has up to four, with the time of all and the steps of the longest.", "run_times": ["rough r²SCAN relaxations of a search, in our DFT code, 35 runs (149 to 150 atoms): 71 to 1,218 s each on 4 vCPUs (AMD EPYC, Intel Xeon).", "relaxations with a learned potential, and not DFT, 2 runs (149 atoms): 5 to 6 s each on one shared H100.", "r²SCAN relaxation and single point, in our DFT code, 6 runs (149 to 150 atoms): 149 to 598 s each on 8 vCPUs (AMD EPYC, Intel Xeon).", "single points in HSE06, DD-PBE0, HISS, with the search for lower states, in our DFT code, 2 runs (149 atoms): 594 to 831 s each on 16 vCPUs (AMD EPYC).", "HSE06 relaxation and single point, in our DFT code, 2 runs (149 atoms): 434 to 625 s each on 16 vCPUs (AMD EPYC, Intel Xeon).", "single points in HSE06, DD-PBE0, HISS, with the search for lower states, in our DFT code, 2 runs (149 to 150 atoms): 46 to 186 s each on one H100.", "HSE06 relaxation and single point, in our DFT code, 2 runs (149 to 150 atoms): 26 to 60 s each on one H100.", "the molecule O₂ in each method, in our DFT code (2 atoms): 66 s on one H200.", "r²SCAN force constants by finite differences, in our DFT code (150 atoms): 206 s on 8 vCPUs (AMD EPYC).", "single points in r²SCAN, HSE06, DD-PBE0, HISS, with the search for lower states, in our DFT code (150 atoms): 114 s on one H100.", "single points in HSE06, with the search for lower states, in our DFT code (150 atoms): 37 s on one H100."]}